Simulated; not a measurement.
{"formula": "Cs3NbCl7", "space_group": "P4/mbm", "property": "relaxed structure and formation energy", "method": {"name": "r²SCAN+rVV10", "program": "dft"}, "notes": ["A learned potential took the relaxation's first steps, and DFT finished it. No distortion of lower symmetry was looked for, except any that an order of spins or orbitals brings, so the crystal may be unstable against one.", "The hull is built from a list of measured and predicted phases of these elements, in the same method. Most of those were relaxed by a learned potential and then loosely by DFT, which in a few left the potential's cell as it was.", "In our tests the cohesive energies of 22 transition metals missed by 0.4 eV per atom on average, and a compound carries its elements' errors in proportion.", "A label such as Cs1 counts that element's sites, in the structure's order.", "The formation energy is relative to bcc Cs, bcc Nb and Cl₂ molecules.", "Our list of phases has no other structure of this formula, so none was compared.", "Without a U, the gap in r²SCAN+rVV10 of a compound with moments on an open d shell can be several times too narrow.", "r²SCAN+rVV10 can choose the wrong magnetic order, or give one to a crystal that really has none."], "caution": "Some of these results are doubtful; see the notes after them.", "structure": {"cell": {"a": 10.024, "c": 7.146}, "sites": [["Cs", "2a", 0, 0, 0], ["Cs", "4h", 0.1774, 0.6774, 0.5], ["Nb", "2d", 0, 0.5, 0], ["Cl", "2b", 0, 0, 0.5], ["Cl", "4g", 0.1714, 0.6714, 0], ["Cl", "8k", 0.3798, 0.8798, 0.2383]], "relaxed_in": "r²SCAN+rVV10", "before_relaxation": {"source": "a calculated one from the Alexandria database", "space_group": "P4/mbm", "cell": {"a": 10.364, "c": 7.357}, "sites": [["Cs", "2a", 0, 0, 0], ["Cs", "4h", 0.1804, 0.6804, 0.5], ["Nb", "2d", 0, 0.5, 0], ["Cl", "2b", 0, 0, 0.5], ["Cl", "4g", 0.1669, 0.6669, 0], ["Cl", "8k", 0.3839, 0.8839, 0.2364]]}}, "values": {"formation_energy_eV_per_atom": -2.071, "energy_above_hull_meV_per_atom": 37, "cohesive_energy_eV_per_atom": 3.73, "band_gap_eV": 0.41, "gap_is_direct": false, "least_direct_gap_eV": 0.43, "density_g_per_cm3": 3.42, "volume_Å3_per_atom": 32.64, "magnetic_order": "ferromagnetic", "kind_of_order_is_decided_in_this_method": false, "net_moment_μB_per_formula_unit": 1.0, "dimensions_of_bonding": 3, "is_polar": false, "nearest_neighbours_Å": {"Nb–Cl": 2.41, "Cs–Cl": 3.42}, "neighbours": {"Cs1": "6 Cl (2 at 3.57 and 4 at 3.72 Å) [CsCl₆ octahedron; 8 more Cl at 4.34 Å]", "Cs2": "10 Cl (2 at 3.42, 6 at 3.57 and 2 at 3.69 Å)", "Nb": "6 Cl (4 at 2.41 and 2 at 2.43 Å) [NbCl₆ octahedron]", "Cl1": "6 Cs (2 at 3.57 and 4 at 3.69 Å)", "Cl2": "1 Nb at 2.43 Å and 4 Cs (2 at 3.57 and 2 at 3.72 Å)", "Cl3": "1 Nb at 2.41 Å and 3 Cs (1 at 3.42 and 2 at 3.57 Å)"}, "lowest_mixture_of_other_formulas": [{"formula": "Cs2NbCl6", "space_group": "I4/mmm", "share_of_atoms": 0.818, "formation_energy_eV_per_atom": -2.057, "structure_is_by_analogy": true}, {"formula": "CsCl", "space_group": "Pm-3m", "share_of_atoms": 0.182, "formation_energy_eV_per_atom": -2.341, "structure_is_from": "the Materials Project"}], "energy_above_that_mixture_meV_per_atom": 37}, "notes_on_the_results": {"notes": ["Another state ties with parallel spins, which are shown by convention.", "The relaxed crystal is itself among the listed phases, one from Alexandria.", "The magnetic order is undecided, since the lowest states are too close to rank with confidence. The spins lie 7.1 Å or more apart and hardly couple, so they would be paramagnetic at all but the lowest temperatures.", "The gap depends on the order: in r²SCAN+rVV10 and on the same k-points, another state, with opposed spins and no net moment, has a gap that is 0.13 eV wider.", "The band gap is indirect, from M to Γ. Both edges of the gap belong to the majority spin. The least direct gap within one spin lies at Γ."], "on_the_method": {"known_error": "On compounds with a large volume per atom in our tests, it missed measured formation enthalpies by 0.06 eV per atom and volumes by 1.7% on average. Its competing phases and elements may have used any of our builds. Put on one zero, their energies agreed within 0.13 meV per atom in nine of ten, but about one magnetic run in fifty ended in another state."}}, "run_times": {"relaxation_and_ground_state": ["The learned potential PET-MAD, first guess at the structure, which DFT may not use (22 atoms): 14 s on 4 vCPUs (AMD EPYC).", "r²SCAN+rVV10 single point, 3 runs (22 atoms, 16 k-points): from 23 s (light settings) to 41 s (spin-polarised) on 4 vCPUs (Intel Xeon), summing to 99 s.", "r²SCAN+rVV10 single point, 9 runs (spin-polarised): from 9 s (22 atoms, 16 k-points, light settings) to 29 s (44 atoms, 36 k-points) on 16 vCPUs, summing to 2.5 min.", "r²SCAN+rVV10 relaxation (22 atoms, 24 k-points, spin-polarised, 5 steps): 26 s on 16 vCPUs (Intel Xeon).", "r²SCAN+rVV10 single point with band energies, 2 runs (22 atoms, 72 k-points, spin-polarised): 13 s (bands at 6 k-points) and 51 s (bands at 39 k-points) on 16 vCPUs.", "Together these used 72 vCPU-minutes."]}}